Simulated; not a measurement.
{"formula": "C7H7N2NdO8", "space_group": "P-1", "property": "relaxed structure and formation energy", "method": {"name": "r²SCAN+rVV10", "program": "our DFT code", "known_error": "On molecular and organic crystals with hydrogen in our tests, none with a Hubbard U, it put 14 formation energies 0.1 eV per atom below their measured enthalpies, and made volumes 5% too small, on average. Its competing phases and elements may have used any of our builds. Put on one zero, their energies agreed within 0.13 meV per atom in nine of ten, but about one magnetic run in fifty ended in another state."}, "notes": ["The hull is built from a list of measured and predicted phases of these elements, in the same method. Most of those were relaxed by a learned potential and then loosely by DFT, which in a few left the potential's cell as it was.", "The formation energy leaves out zero-point energy, which matters with so much hydrogen.", "An organic compound can lie far above the hull and still keep, since its bonds change only over high barriers.", "The groups are judged by their atoms' distances, and leave out bonds to metals.", "A label such as C1 counts that element's sites, in the structure's order.", "Our list of phases has no other structure of this formula, so none was compared.", "Nd is calculated as trivalent, with its 4f electrons held in the core, so their moment and levels are left out. Its PAW file is pslibrary's, regenerated with an added f projector that was set by agreement with VASP.", "Holding 4f in the core leaves false steps in formation energy from one lanthanide to the next. In our tests against measurement, and relative to La₂O₃, the sesquioxides in plain r²SCAN are bound too weakly by 0.4 eV for each Pr, 0.25 for Nd and 0.1 for Sm, and too strongly by up to 0.1 for Tb to Er and 0.2 for Tm. Gd's and Lu's, with 4f in the valence, are 0.15 and 0.2 too weak on that scale. The steps are smaller in alloys. The energy above the hull mostly cancels these steps. A frozen 4f shell overstates the lanthanides' contraction. In our r²SCAN tests against measured cells, insulators' volumes were typically 2% too large with Pr or Nd and 1 to 2% too small with Dy to Tm, against 0.5% too large with Y, La or Lu.", "The gap in r²SCAN+rVV10 is usually too narrow, but the 4f levels that are left out, above all Pr's and Tb's, can really lie inside a wide gap, and make the real one narrower still."], "structure": {"cell": {"a": 7.787, "b": 8.568, "c": 8.639, "alpha": 115.43, "beta": 100.33, "gamma": 97.49}, "sites": [["Nd", "2i", 0.1609, 0.4182, 0.1766], ["C", "2i", 0.0726, 0.9951, 0.072], ["C", "2i", 0.1081, 0.3452, 0.7515], ["C", "2i", 0.227, 0.2211, 0.7469], ["C", "2i", 0.2429, 0.0895, 0.5889], ["C", "2i", 0.4198, 0.131, 0.9038], ["C", "2i", 0.4349, -0.0022, 0.7453], ["C", "2i", 0.4405, 0.5239, 0.5655], ["O", "2i", 0.0058, 0.3243, 0.6123], ["O", "2i", 0.0571, 0.849, 0.0761], ["O", "2i", 0.0785, 0.7026, 0.715], ["O", "2i", 0.1127, 0.4672, 0.9039], ["O", "2i", 0.1931, 0.1325, 0.1733], ["O", "2i", 0.2816, 0.5239, 0.5023], ["O", "2i", 0.3009, 0.7238, 0.2508], ["O", "2i", 0.4903, 0.4407, 0.2779], ["N", "2i", 0.3125, 0.2393, 0.9045], ["N", "2i", 0.3446, 0.976, 0.5888], ["H", "2i", 0.023, 0.7165, 0.6124], ["H", "2i", 0.1602, 0.6283, 0.6651], ["H", "2i", 0.172, 0.0748, 0.4613], ["H", "2i", 0.2287, 0.7717, 0.1848], ["H", "2i", 0.3251, 0.8123, 0.3784], ["H", "2i", 0.495, 0.152, 0.0321], ["H", "2i", 0.4767, 0.0901, 0.2545]], "relaxed_in": "r²SCAN+rVV10", "before_relaxation": {"source": "a measured one from the Crystallography Open Database", "space_group": "P-1", "cell": {"a": 7.948, "b": 8.651, "c": 8.743, "alpha": 115.53, "beta": 101.97, "gamma": 96.31}, "sites": [["Nd", "2i", 0.1606, 0.4135, 0.1754], ["C", "2i", 0.0717, 0.9938, 0.0711], ["C", "2i", 0.1008, 0.3421, 0.751], ["C", "2i", 0.222, 0.2213, 0.7476], ["C", "2i", 0.2449, 0.0959, 0.5928], ["C", "2i", 0.4166, 0.1312, 0.9049], ["C", "2i", 0.4345, 0.0053, 0.7489], ["C", "2i", 0.4413, 0.5252, 0.5645], ["O", "2i", 0.0011, 0.3228, 0.6106], ["O", "2i", 0.0581, 0.8515, 0.0749], ["O", "2i", 0.0754, 0.6971, 0.7148], ["O", "2i", 0.105, 0.4616, 0.9021], ["O", "2i", 0.1906, 0.1307, 0.1728], ["O", "2i", 0.2843, 0.5193, 0.4984], ["O", "2i", 0.2992, 0.7166, 0.252], ["O", "2i", 0.4851, 0.4322, 0.2786], ["N", "2i", 0.3077, 0.2389, 0.9065], ["N", "2i", 0.3439, 0.9809, 0.5892], ["H", "2i", 0.058, 0.745, 0.649], ["H", "2i", 0.143, 0.63, 0.676], ["H", "2i", 0.1882, 0.092, 0.4865], ["H", "2i", 0.269, 0.774, 0.198], ["H", "2i", 0.401, 0.771, 0.32], ["H", "2i", 0.4818, 0.1415, 0.0116], ["H", "2i", 0.4874, 0.066, 0.2457]]}}, "values": {"formation_energy_eV_per_atom": -1.017, "energy_above_hull_meV_per_atom": 147, "band_gap_eV": 3.14, "gap_is_direct": false, "least_direct_gap_eV": 3.18, "density_g_per_cm3": 2.61, "volume_Å3_per_atom": 9.96, "magnetic_order_without_4f_moments": "none", "covalent_groups_of_non_metals_per_formula_unit": {"C2O4": 1, "C5H3N2O2": 1, "H2O": 2}, "dimensions_of_bonding": 2, "is_polar": false, "nearest_neighbours_Å": {"O–H": 0.98, "C–H": 1.08, "C–O": 1.24, "C–N": 1.33, "Nd–O": 2.45}, "neighbours": {"Nd": "9 O at 2.45 to 2.83 Å and 1 N at 2.76 Å", "C1, C2 and C7": "2 O at 1.24 to 1.27 Å (123 to 126° apart) and 1 C at 1.49 to 1.56 Å", "C3": "1 N at 1.34 Å and 2 C at 1.39 and 1.49 Å", "C4, C5 and C6": "1 H at 1.08 to 1.09 Å, 1 N at 1.33 Å and 1 C at 1.39 Å (N–C–C 121°)", "O1": "1 C at 1.24 Å and 1 Nd at 2.83 Å", "O2, O5, O6 and O8": "1 C at 1.25 to 1.26 Å and 1 Nd at 2.48 to 2.51 Å", "O3 and O7": "2 H at 0.98 to 1.00 Å (100 to 105° apart) and 1 Nd at 2.45 to 2.53 Å", "O4": "1 C at 1.27 Å and 2 Nd at 2.54 and 2.57 Å", "N1": "2 C at 1.33 and 1.34 Å (117° apart) and 1 Nd at 2.76 Å", "N2": "2 C at 1.33 Å (117° apart)", "H1, H2 and H4": "1 O at 0.98 Å, facing 1 O at 1.78 to 1.85 Å (O–H···O 152 to 169°)", "H3, H6 and H7": "1 C at 1.08 to 1.09 Å", "H5": "1 O at 1.00 Å, facing 1 N at 1.72 Å (O–H···N 172°)"}, "shortest_distances_of_other_pairs_Å": {"Nd–C": 3.06}, "lowest_mixture_of_other_formulas": [{"formula": "NH4HCO3", "space_group": "Pccn", "share_of_atoms": 0.509, "formation_energy_eV_per_atom": -0.965, "structure_is_from": "the Materials Project"}, {"formula": "C", "share_of_atoms": 0.182}, {"formula": "Nd(CO3)(OH)", "space_group": "P2_12_12_1", "share_of_atoms": 0.178, "formation_energy_eV_per_atom": -2.371, "structure_is_from": "the Materials Project"}, {"formula": "Nd2(CO3)3", "space_group": "I2_13", "share_of_atoms": 0.102, "formation_energy_eV_per_atom": -2.448, "structure_is_by_analogy": true}, {"formula": "N2", "space_group": "P4_2/mnm", "share_of_atoms": 0.029, "formation_energy_eV_per_atom": -0.047, "structure_is_from": "the Materials Project"}], "energy_above_that_mixture_meV_per_atom": 147}, "measured": ["Measured at an unlisted temperature: a = 7.948 Å, b = 8.651 Å, c = 8.743 Å, α = 115.53°, β = 101.97° and γ = 96.31° (Chen et al., Acta Crystallographica E, 2009; COD 2223119). The relaxed volume is 3.7% smaller. In the measured cell, the relaxed fractional coordinates put every atom but H within 0.09 Å of its measured place, and every H within 0.88 Å. A measured place of H is often rough, above all where it was found with X-rays, which hardly see H and put it too near the atom that it is bonded to."], "notes_on_the_results": {"notes": ["DFT reaches this structure both by itself and after a learned potential has taken the relaxation's first steps. No distortion of lower symmetry was looked for, except any that an order of spins or orbitals brings, so the crystal may be unstable against one.", "Through its 9 O and 1 N, Nd shares an edge with 1 Nd. That count leaves out C.", "The strongest bonds, judged by their lengths, form layers, and the shortest contact between those is N–H at 1.72 Å. Between atoms other than H it is O–O at 2.69 Å.", "The formation energy is relative to double hcp Nd, graphite, O₂ molecules, N₂ molecules and H₂ molecules.", "No moments survive from a start with parallel spins.", "The band gap is indirect, from the zone-boundary point k = (0.5, −0.5, 0) to the zone-boundary point k = (0, 0.5, −0.5). The least direct gap lies at the zone-boundary point k = (0, 0.5, −0.5). Here k is in the reciprocal axes of the conventional cell."]}, "run_times": {"relaxation_and_ground_state": ["The learned potential PET-OMat, first guess at the structure, which DFT may not use (50 atoms): 27 s on 4 vCPUs (AMD EPYC).", "Our DFT code, r²SCAN+rVV10 single point, 2 runs (50 atoms, 3×3×3 k-mesh, spin-polarised): 11 to 15 s each on 16 vCPUs (AMD EPYC).", "Our DFT code, r²SCAN+rVV10 relaxation, 4 runs (50 atoms): from 14 s (3×3×3 k-mesh, 2 steps) to 61 s (3×3×3 k-mesh, 13 steps) on 16 vCPUs (AMD EPYC), summing to 2.5 min.", "Our DFT code, r²SCAN+rVV10 single point with band energies, 2 runs (50 atoms, 3×3×3 k-mesh): 20 s (bands at 53 k-points) and 26 s (bands at 93 k-points) on 16 vCPUs (AMD EPYC).", "Together these used 60 vCPU-minutes."]}}